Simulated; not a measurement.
{"material": "amorphous SiO₂/largely crystalline HfO₂ with an oxide layer of 50% B and 50% Sc, at 10.9×10¹⁴ cations/cm²", "family": "thinner and thicker dipole layers between amorphous silica and largely crystalline hafnia", "design": {"dopant": "Sc", "codopant": "B", "share": 50, "cations": 12}, "added_cations_1e14_per_cm2": {"B": 5.44, "Sc": 5.44}, "method": "Learned potentials made this structure. NEP89 quenched the two films, and PET-MAD relaxed them, and then, with every mass set to 25 u, melted the middle of the stack at 5000 K, held it at 3200 K for 4.5 ps, cooled it to 1400 K in 9 ps and then to 100 K, and relaxed it. r²SCAN at 500 eV (PAW, Γ point, dipole correction) then relaxed it for up to 12 steps, towards 0.12 eV/Å. Atoms tagged 0 stayed where the potentials put them, and those tagged 2 moved as one body. The undoped stacks' and crystalline oxides' values were calculated beforehand in the DFT code, with the same PAW files. A threshold shift is the vacuum step of a blank, which is the same stack with a layer of HfO₂, less this stack's. The blank's layer has as many cations as this one. What HSE06 adds to the blank is taken from a blank with eight. No cell was tested for whether bonds still join the silica to the hafnia.", "check_against_measurements": "At this dose the method failed its check. With La, Al and Y, mean shifts from the blank were 0.37 V off, where predicting no shift gives 0.29, though the three came out in the measured order. From the stack with no layer, which wasn't the check's zero, they were 0.20 V off. The measured values were interpolated or scaled from other doses, and the other elements and quantities are unchecked at this one. No measured shift was compared for B. Measured with Sc alone, in other stacks: −0.05 V for a whole film of its oxide, with fixed charge taken out (Adachi et al., ECS Transactions 11(4), 157, 2007).", "limits": "There is no silicon channel, gate metal or fixed charge, and the layer was put at the interface by hand. The potentials have no explicit long-range electrostatics. PET-MAD's energies favour large dipoles more than r²SCAN's do, so it probably exaggerates differences between layers. The slab's free faces can set its gap. The melt's height is fixed by an assumed volume for each oxide, which the added thickness mostly repeats.", "note": "This is one small glass. Its step scatters from glass to glass by 0.6 to 1.2 V, depending on the layer, so only the mean of many is a prediction. A state's shares are as the DFT code divides it among the atoms, and another division would give other shares.", "zero_of_the_shifts": "The blank only adds HfO₂ to HfO₂, which should shift nothing, yet its vacuum step lies 0.41 ± 0.05 V from that of the stack with no layer, for an unknown cause. So the zero of these shifts is unsure by about that much, and those from the blank were mostly more negative than the measured ones. This layer's mean shift is negative from the blank and positive from the stack with no layer, so the calculation doesn't show which way it moves a threshold.", "threshold_shift_of_all_cells_V": {"mean": -0.246, "standard_error": 0.081, "cells": 127, "mean_from_the_stack_with_no_layer": 0.161}, "r2SCAN": {"vacuum_step_hafnia_less_silica_eV": -0.625, "slab_gap_eV": 4.026, "highest_filled_state_shares": {"O": 0.95, "Si": 0.0, "Hf": 0.05, "B": 0.0, "Sc": 0.0}, "lowest_empty_state_shares": {"O": 0.25, "Si": 0.01, "Hf": 0.09, "B": 0.02, "Sc": 0.63}, "threshold_shift_V": -1.306, "largest_force_left_eV_per_angstrom": 0.303, "dopants": {"B": {"effective_coordination_number": 2.86, "oxygen_bond_angstrom": 1.372, "share_of_its_oxygens_on_Si": 0.22, "share_of_its_oxygens_on_Hf": 0.5}, "Sc": {"effective_coordination_number": 4.82, "oxygen_bond_angstrom": 2.076, "share_of_its_oxygens_on_Si": 0.27, "share_of_its_oxygens_on_Hf": 0.55}}, "Si_O_Si_bridges": 43, "oxygens_on_one_Si": 10, "O_O_bonds": 0}, "structure_from_the_learned_potentials": {"cell_angstrom": [10.5, 10.5, 30.0], "elements": "O O O Si O Si O Si O O O Si Si O Si O Si O O Si O O O Si Si O O O Si Si O Si O Si O Si O Si O Si O O Si O Si O O O O Si O O O O O O O O O O Si O Si O Si O O O O O Si O O O O O Hf O Hf Hf Hf Hf O O O O Hf O O Hf O O Hf O O Hf O O Hf O O O Hf O O O O Hf O Hf Hf O O O Hf O Hf O Hf O Hf O O Hf O O O O O O O O O O Hf Hf O Hf O Hf O O Hf O O O O O B Sc B B O O O O Sc O O O B O Sc O B O B Sc Sc O O O Sc O", "tags": "000101100101110000010110110111000110101010011011010010101100001101010001111121112211212122222212221121112121221222111212111222212112112122122112111111111111111111111111111111", "positions_angstrom": [[5.747, 2.725, 7.792], [1.735, 3.892, 5.823], [0.318, 4.396, 7.97], [6.112, 3.208, 9.296], [6.294, 5.914, 7.652], [3.551, 4.48, 10.956], [10.39, 4.444, 10.55], [0.259, 4.372, 6.343], [9.318, 0.576, 5.562], [9.151, 6.165, 12.154], [5.131, 6.697, 5.556], [9.017, 0.237, 11.268], [0.895, 4.992, 9.381], [9.325, 3.576, 12.827], [8.843, 1.992, 6.222], [10.344, 5.91, 5.939], [7.461, 5.685, 8.754], [9.013, 8.357, 6.202], [1.593, 8.544, 7.926], [6.576, 9.21, 11.124], [6.5, 4.325, 5.601], [5.564, 8.791, 9.959], [8.084, 1.261, 12.111], [5.953, 2.95, 6.203], [1.461, 8.105, 9.467], [6.982, 8.007, 12.142], [3.918, 0.04, 8.789], [0.886, 6.607, 9.449], [8.847, 2.996, 14.272], [4.184, 8.93, 9.142], [9.634, 3.344, 5.732], [9.035, 6.769, 6.404], [1.346, 0.962, 8.594], [10.061, 4.805, 12.084], [5.807, 2.576, 12.585], [6.416, 5.857, 6.023], [9.98, 9.893, 12.349], [2.049, 9.017, 6.443], [6.458, 1.882, 10.149], [10.226, 0.905, 8.625], [7.342, 6.406, 10.188], [4.352, 7.884, 7.895], [3.193, 3.701, 6.552], [2.418, 4.6, 9.776], [7.552, 6.49, 11.8], [0.735, 9.336, 5.586], [2.959, 8.357, 10.052], [3.904, 5.763, 11.87], [9.304, 1.963, 7.791], [5.624, 3.05, 14.134], [8.743, 6.346, 7.976], [9.842, 10.011, 7.898], [1.036, 4.988, 12.89], [4.4, 3.028, 5.638], [7.995, 9.723, 10.514], [3.531, 5.275, 7.033], [4.882, 3.939, 10.116], [2.804, 3.463, 12.076], [7.236, 1.981, 5.887], [2.794, 10.474, 6.551], [9.833, 9.723, 6.298], [7.792, 6.409, 5.448], [6.514, 1.454, 11.701], [5.885, 10.462, 11.926], [3.943, 6.858, 6.659], [9.846, 1.061, 10.182], [7.516, 4.09, 9.071], [5.874, 9.4, 17.245], [2.828, 7.73, 5.845], [3.059, 2.506, 7.674], [2.815, 0.906, 7.903], [7.24, 3.453, 14.548], [3.704, 10.346, 19.657], [6.309, 0.143, 20.3], [2.22, 2.734, 20.791], [0.031, 8.136, 14.851], [0.505, 5.557, 24.121], [9.637, 9.42, 17.071], [5.729, 3.938, 19.181], [9.762, 10.095, 14.968], [2.256, 8.222, 23.017], [7.504, 5.558, 24.121], [6.671, 3.819, 17.192], [7.302, 7.934, 18.789], [7.505, 6.81, 22.538], [7.684, 9.529, 15.182], [9.254, 8.221, 23.019], [5.72, 7.704, 20.834], [7.502, 4.086, 22.734], [5.751, 2.97, 23.023], [0.503, 9.336, 22.734], [9.252, 4.41, 24.549], [7.505, 0.305, 24.127], [7.502, 1.559, 22.546], [7.079, 1.466, 16.58], [0.504, 0.304, 24.128], [5.759, 9.658, 24.549], [2.254, 4.408, 24.551], [0.466, 3.953, 20.09], [1.017, 7.753, 18.508], [7.507, 9.339, 22.73], [4.307, 5.204, 19.309], [7.746, 6.808, 20.392], [9.016, 0.149, 19.105], [5.749, 1.602, 24.5], [3.385, 7.497, 14.416], [2.252, 6.85, 24.489], [0.515, 7.145, 20.406], [5.754, 6.853, 24.491], [4.003, 5.558, 24.119], [7.712, 5.106, 16.033], [4.0, 4.084, 22.731], [9.252, 9.656, 24.552], [9.256, 1.6, 24.5], [2.504, 9.403, 18.256], [9.28, 8.104, 20.91], [5.625, 9.115, 19.249], [2.251, 1.598, 24.502], [0.28, 7.358, 16.692], [5.751, 4.412, 24.545], [3.859, 1.635, 20.467], [5.534, 2.808, 20.852], [3.92, 7.959, 18.847], [2.252, 2.967, 23.026], [0.504, 6.809, 22.536], [4.004, 6.81, 22.536], [2.256, 9.656, 24.547], [1.842, 5.557, 20.389], [9.256, 6.851, 24.493], [7.262, 2.346, 18.8], [2.249, 8.112, 20.93], [0.504, 1.558, 22.544], [1.213, 5.853, 15.796], [9.35, 2.784, 20.832], [9.252, 2.97, 23.025], [3.686, 6.681, 20.403], [4.001, 1.559, 22.544], [5.757, 8.222, 23.017], [9.694, 5.62, 20.159], [4.006, 0.305, 24.127], [4.008, 9.338, 22.733], [7.103, 5.097, 19.799], [7.964, 1.274, 20.318], [0.504, 4.085, 22.734], [4.181, 2.409, 18.545], [3.989, 9.78, 14.992], [4.791, 4.388, 14.374], [9.141, 1.472, 14.552], [7.068, 2.434, 17.441], [2.799, 1.18, 15.174], [3.367, 1.971, 17.518], [1.935, 3.768, 13.093], [1.789, 3.098, 14.238], [0.789, 10.385, 18.524], [3.253, 0.625, 17.2], [0.507, 3.789, 18.171], [1.478, 6.934, 13.893], [1.049, 0.353, 15.149], [8.946, 6.499, 16.86], [2.709, 2.776, 16.641], [0.388, 8.964, 11.732], [6.667, 5.561, 12.721], [1.014, 3.902, 16.257], [1.125, 8.104, 12.411], [3.308, 8.625, 15.267], [2.433, 8.532, 16.366], [9.98, 10.175, 18.267], [5.969, 0.069, 15.632], [7.473, 8.188, 16.71], [9.465, 4.003, 15.429], [0.433, 9.02, 10.355], [6.593, 6.611, 15.631], [4.954, 6.128, 13.532], [4.954, 1.778, 14.88]]}, "structure_after_r2SCAN": {"cell_angstrom": [10.5, 10.5, 30.0], "elements": "O O O Si O Si O Si O O O Si Si O Si O Si O O Si O O O Si Si O O O Si Si O Si O Si O Si O Si O Si O O Si O Si O O O O Si O O O O O O O O O O Si O Si O Si O O O O O Si O O O O O Hf O Hf Hf Hf Hf O O O O Hf O O Hf O O Hf O O Hf O O Hf O O O Hf O O O O Hf O Hf Hf O O O Hf O Hf O Hf O Hf O O Hf O O O O O O O O O O Hf Hf O Hf O Hf O O Hf O O O O O B Sc B B O O O O Sc O O O B O Sc O B O B Sc Sc O O O Sc O", "tags": "000101100101110000010110110111000110101010011011010010101100001101010001111121112211212122222212221121112121221222111212111222212112112122122112111111111111111111111111111111", "positions_angstrom": [[5.747, 2.725, 7.792], [1.735, 3.892, 5.823], [0.318, 4.396, 7.97], [6.151, 3.184, 9.271], [6.294, 5.914, 7.652], [3.655, 4.548, 10.868], [10.46, 4.391, 10.449], [0.259, 4.372, 6.343], [9.318, 0.576, 5.562], [9.299, 6.213, 12.009], [5.131, 6.697, 5.556], [8.978, 0.217, 11.247], [0.954, 5.017, 9.336], [9.342, 3.549, 12.598], [8.843, 1.992, 6.222], [10.344, 5.91, 5.939], [7.461, 5.685, 8.754], [9.013, 8.357, 6.202], [1.593, 8.544, 7.926], [6.553, 9.154, 11.099], [6.5, 4.325, 5.601], [5.575, 8.755, 9.907], [8.009, 1.229, 12.064], [5.953, 2.95, 6.203], [1.459, 8.114, 9.466], [6.896, 7.923, 12.12], [3.918, 0.04, 8.789], [0.862, 6.627, 9.438], [8.865, 2.921, 14.035], [4.178, 8.93, 9.132], [9.634, 3.344, 5.732], [9.035, 6.769, 6.404], [1.346, 0.962, 8.594], [10.124, 4.791, 11.959], [5.655, 2.565, 12.321], [6.416, 5.857, 6.023], [9.954, 9.867, 12.31], [2.049, 9.017, 6.443], [6.492, 1.799, 10.026], [10.226, 0.905, 8.625], [7.334, 6.321, 10.242], [4.352, 7.884, 7.895], [3.193, 3.701, 6.552], [2.501, 4.71, 9.706], [7.673, 6.48, 11.831], [0.735, 9.336, 5.586], [2.959, 8.362, 10.046], [4.139, 5.794, 11.762], [9.304, 1.963, 7.791], [5.59, 2.993, 13.894], [8.743, 6.346, 7.976], [9.842, 10.011, 7.898], [1.096, 4.99, 12.733], [4.4, 3.028, 5.638], [7.99, 9.648, 10.523], [3.531, 5.275, 7.033], [4.928, 3.935, 10.026], [2.905, 3.528, 11.958], [7.236, 1.981, 5.887], [2.794, 10.474, 6.551], [9.833, 9.723, 6.298], [7.792, 6.409, 5.448], [6.454, 1.404, 11.582], [5.844, 10.414, 11.865], [3.943, 6.858, 6.659], [9.816, 1.044, 10.174], [7.516, 4.09, 9.071], [5.797, 9.442, 16.905], [2.828, 7.73, 5.845], [3.059, 2.506, 7.674], [2.815, 0.906, 7.903], [7.232, 3.205, 14.161], [3.623, 10.258, 19.285], [6.13, 0.206, 19.882], [2.251, 2.646, 20.381], [-0.056, 8.036, 14.592], [0.498, 5.466, 23.698], [9.511, 9.31, 16.774], [5.724, 3.919, 18.724], [9.735, 10.017, 14.712], [2.248, 8.131, 22.594], [7.496, 5.467, 23.698], [6.657, 3.852, 16.707], [7.217, 7.887, 18.395], [7.498, 6.719, 22.115], [7.622, 9.509, 14.824], [9.247, 8.13, 22.597], [5.694, 7.668, 20.437], [7.495, 3.995, 22.311], [5.744, 2.88, 22.6], [0.496, 9.246, 22.311], [9.245, 4.319, 24.126], [7.498, 0.215, 23.704], [7.495, 1.469, 22.123], [7.068, 1.482, 16.152], [0.497, 0.214, 23.705], [5.751, 9.568, 24.126], [2.247, 4.317, 24.128], [0.47, 3.842, 19.736], [0.904, 7.659, 18.111], [7.499, 9.248, 22.307], [4.287, 5.166, 18.819], [7.695, 6.761, 19.988], [8.871, 0.074, 18.771], [5.742, 1.511, 24.077], [3.446, 7.467, 14.165], [2.245, 6.759, 24.066], [0.482, 7.026, 20.011], [5.746, 6.762, 24.068], [3.995, 5.467, 23.696], [7.373, 5.146, 15.269], [3.993, 3.994, 22.308], [9.245, 9.566, 24.129], [9.248, 1.509, 24.077], [2.392, 9.315, 17.928], [9.259, 8.008, 20.492], [5.529, 9.089, 18.883], [2.244, 1.507, 24.079], [-0.014, 7.212, 16.4], [5.744, 4.321, 24.122], [3.925, 1.542, 20.056], [5.585, 2.771, 20.414], [3.88, 7.894, 18.444], [2.244, 2.877, 22.603], [0.496, 6.718, 22.113], [3.997, 6.72, 22.113], [2.249, 9.565, 24.124], [1.84, 5.456, 19.992], [9.249, 6.76, 24.07], [7.286, 2.388, 18.335], [2.222, 8.027, 20.485], [0.496, 1.467, 22.121], [1.096, 5.804, 15.546], [9.318, 2.704, 20.429], [9.245, 2.879, 22.602], [3.66, 6.588, 19.978], [3.994, 1.468, 22.121], [5.749, 8.131, 22.594], [9.679, 5.519, 19.694], [3.999, 0.214, 23.704], [4.001, 9.247, 22.31], [7.031, 5.033, 19.515], [7.846, 1.306, 19.909], [0.497, 3.994, 22.311], [4.192, 2.334, 18.14], [3.985, 9.768, 14.66], [5.048, 4.449, 14.276], [9.295, 1.445, 14.35], [7.071, 2.49, 16.979], [2.73, 1.102, 14.874], [3.297, 1.916, 17.179], [1.95, 3.759, 12.907], [1.707, 2.998, 13.961], [0.664, 10.291, 18.197], [3.109, 0.572, 16.886], [0.458, 3.661, 17.827], [1.496, 6.927, 13.785], [1.06, 0.163, 14.807], [8.643, 6.446, 16.259], [2.625, 2.728, 16.32], [0.406, 8.984, 11.68], [7.049, 5.609, 13.02], [0.906, 3.824, 15.95], [1.212, 8.168, 12.316], [3.332, 8.619, 14.994], [2.44, 8.504, 16.034], [9.851, 10.083, 17.965], [5.932, 0.074, 15.296], [7.311, 8.162, 16.361], [9.342, 4.017, 15.149], [0.414, 9.051, 10.302], [6.213, 6.74, 15.311], [5.045, 6.283, 13.51], [4.844, 1.77, 14.601]]}, "run_times": ["melt and quench of 2 cells with the learned potential PET-MAD, 64 runs (174 atoms): 3,039 to 5,379 s each on 4 vCPUs (AMD EPYC).", "r²SCAN relaxation, 127 runs (174 atoms): 98 to 826 s each on 16 vCPUs (AMD EPYC, Intel Xeon).", "HSE06 single point, 4 runs (174 atoms): 584 to 919 s each on 16 vCPUs (AMD EPYC, Intel Xeon)."]}